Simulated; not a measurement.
{"formula": "Y3ScAg4", "space_group": "P4/mmm", "property": "surface energy and work function", "of": {"face": "(1 0 0)", "terminations": ["Y3Sc, with 4 Ag at 1.79 Å beneath it as cut", "4 Ag, with Y3Sc at 1.79 Å beneath it as cut"]}, "method": {"name": "r²SCAN on a slab", "program": "dft", "known_error": "In our r²SCAN tests, work functions were 0.2 eV too low on average and up to 0.7 (37 faces of 16 crystals), and five elements' mean surface energies within 21% of measurement; compounds' are untested."}, "notes": ["The surface stress is rough: in our test on one face of a metal, it went from 0.8 to 1.9 N/m with the mesh and the thickness.", "The slab's two sides differ, so its energy and stress are their means, and any pair of numbers is in the order of the terminations.", "The slab is bare and stoichiometric. A learned potential (PET-OMat) chose its cut and starting positions, from which r²SCAN relaxed it, with its middle held. A reconstruction may have been missed, and no other thickness was tried."], "structure": {"cell": {"a": 3.57, "c": 14.327}, "sites": [["Y", "1a", 0, 0, 0], ["Y", "2g", 0, 0, 0.2573], ["Sc", "1b", 0, 0, 0.5], ["Ag", "2h", 0.5, 0.5, 0.128], ["Ag", "2h", 0.5, 0.5, 0.3908]], "relaxed_in": "r²SCAN", "starting_structure": "a calculated one from the Alexandria database", "slab": {"atoms": 24, "thickness_A": 10.7, "surface_cell": {"a": 3.57, "b": 14.33, "gamma": 90.0}}}, "values": {"mean_surface_energy_J_per_m2": 1.3, "work_function_eV": [3.34, 4.1], "mean_tensile_surface_stress_averaged_over_directions_N_per_m": 0.8, "outer_atoms_move_out_from_slab_middle_A": [{"Y": -0.07, "Sc": -0.23}, {"Ag": {"least": -0.15, "greatest": -0.03}}]}, "ground_state": {"method": "r²SCAN", "program": "dft", "energy_above_hull_meV_per_atom": 8, "magnetic_order": "none"}, "notes_on_the_results": {"notes": ["The cut breaks 23.5 Y–Ag (3.12 to 3.17 Å), 7.8 Ag–Ag (3.57 Å), 7.8 Sc–Ag (2.97 Å), 5.9 Y–Y (3.57 Å) and 2.0 Sc–Sc (3.57 Å) bonds per nm², for the two new faces together.", "Another cut of this face gives 1.32 J/m², as the mean of its two sides.", "Another cut of this face gives 1.32 J/m²."]}, "run_times": {"this_property": ["The learned potential PET-OMat, first guess at the structure, which DFT may not use (8 atoms): 7 s on 4 vCPUs (AMD EPYC).", "The learned potential PET-OMat, screening and relaxations of candidate slabs, 3 runs (at most 112 atoms): from 23 s (1 face) to 4.1 min (15 faces) on 16 vCPUs, summing to 4.9 min.", "r²SCAN relaxation in a fixed cell, 4 runs (cell with vacuum): from 32 s (24 atoms, 33 k-points, 6 steps) to 77 s (24 atoms, 33 k-points, 5 steps) on 16 vCPUs, summing to 3.8 min.", "r²SCAN relaxation in a fixed cell, 2 runs (8 atoms, 121 k-points, cell with vacuum): 54 s (3 steps) and 68 s (4 steps) on 4 vCPUs (Intel Xeon).", "r²SCAN single point, 4 runs (cell with vacuum): from 27 s to 73 s (both of those: 24 atoms, 64 k-points) on 16 vCPUs, summing to 3.4 min.", "r²SCAN single point, 5 runs (8 atoms): from 60 s (1,280 k-points) to 2.7 min (1,144 k-points) on 4 vCPUs (Intel Xeon), summing to 7.8 min.", "Together these used 3.9 vCPU-hours.", "These runs were for 6 cuts of its faces together."]}}